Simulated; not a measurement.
{"series": "Ions by the loss of Me from SiMe₄₋ₙFₙ, in the gas", "what_changes": "the number of Me ligands that F replaces, n", "about": "These values are gathered from the members' own records, and the series may have further members that aren't given here. A pair of members is compared in the methods that have both. The methods disagree on it if two put it in opposite orders, each by more than any stated margin, and it's otherwise too close to tell if one is within that margin. Signs are counted likewise. A percentage is null where the mean size is within the margin. Agreement between methods doesn't show that they're right.", "quantities": [{"quantity": "the threshold at 0 K of dissociative attachment, with the electron on what is lost, in eV", "methods_and_checks": ["A threshold is the least energy that an electron has to bring for the parts at rest, with no barrier or resonance calculated, and a negative one means that the step gives out energy. Single points in PySCF, in a triple-zeta basis with diffuse functions (quadruple zeta for CCSD(T)), on ωB97X-D3(BJ) structures, with a shared spin–orbit shift and, unless the value is vertical, zero-point energy. A member may never have been made. Each ion has the lowest form that any start reached. Other isomers weren't searched for, and may lie lower. Thresholds of attachment aren't checked against measurements."], "members": [{"member": "e⁻ + SiMe4 → SiMe3 + CH3⁻", "ωB97M-V": 3.97, "PBE0-D3(BJ)": 3.86, "r²SCAN-D4": 3.75, "B2GP-PLYP-D3(BJ)": 3.9, "CCSD(T)": 3.88}, {"member": "e⁻ + SiMe3F → SiMe2F + CH3⁻", "ωB97M-V": 4.07, "PBE0-D3(BJ)": 3.97, "r²SCAN-D4": 3.87, "B2GP-PLYP-D3(BJ)": 4.0, "CCSD(T)": 4.0}, {"member": "e⁻ + SiMe2F2 → SiMeF2 + CH3⁻", "ωB97M-V": 4.2, "PBE0-D3(BJ)": 4.11, "r²SCAN-D4": 4.0, "B2GP-PLYP-D3(BJ)": 4.14, "CCSD(T)": 4.13}, {"member": "e⁻ + SiMeF3 → SiF3 + CH3⁻", "ωB97M-V": 4.39, "PBE0-D3(BJ)": 4.3, "r²SCAN-D4": 4.18, "B2GP-PLYP-D3(BJ)": 4.32, "CCSD(T)": 4.32}], "agreement": {"margin": 0.05, "all methods": {"on_each_member's_sign": {"agree": 4, "disagree": 0}, "on_each_pair's_order": {"agree": 6, "disagree": 0}}, "PBE0-D3(BJ) against ωB97M-V": {"on_each_member's_sign": {"agree": 4, "disagree": 0}, "on_each_pair's_order": {"agree": 6, "disagree": 0}, "mean_difference": -0.0975, "mean_absolute_difference_as_percent_of_the_mean_size": 2.3, "mean_absolute_difference_in_changes_between_members_as_percent_of_their_mean_size": 5.0}, "r²SCAN-D4 against ωB97M-V": {"on_each_member's_sign": {"agree": 4, "disagree": 0}, "on_each_pair's_order": {"agree": 6, "disagree": 0}, "mean_difference": -0.208, "mean_absolute_difference_as_percent_of_the_mean_size": 5.0, "mean_absolute_difference_in_changes_between_members_as_percent_of_their_mean_size": 5.0}, "B2GP-PLYP-D3(BJ) against ωB97M-V": {"on_each_member's_sign": {"agree": 4, "disagree": 0}, "on_each_pair's_order": {"agree": 6, "disagree": 0}, "mean_difference": -0.0675, "mean_absolute_difference_as_percent_of_the_mean_size": 1.6, "mean_absolute_difference_in_changes_between_members_as_percent_of_their_mean_size": 2.2}, "CCSD(T) against ωB97M-V": {"on_each_member's_sign": {"agree": 4, "disagree": 0}, "on_each_pair's_order": {"agree": 6, "disagree": 0}, "mean_difference": -0.075, "mean_absolute_difference_as_percent_of_the_mean_size": 1.8, "mean_absolute_difference_in_changes_between_members_as_percent_of_their_mean_size": 4.3}}}, {"quantity": "the threshold at 0 K of dissociative ionisation, in eV", "methods_and_checks": ["A threshold is the least energy that an electron has to bring for the parts at rest, with no barrier or resonance calculated, and a negative one means that the step gives out energy. Single points in PySCF, in a triple-zeta basis with diffuse functions (quadruple zeta for CCSD(T)), on ωB97X-D3(BJ) structures, with a shared spin–orbit shift and, unless the value is vertical, zero-point energy. A member may never have been made. Each ion has the lowest form that any start reached. Other isomers weren't searched for, and may lie lower. The check that follows covers only the members that are marked as within it. On 16 measured thresholds of dissociative ionisation (of halomethanes, three hydrides and three carbonyls), ωB97M-V is off by a mean of 0.25 eV (2.1%), which passes the limit of 3% that was set beforehand, as do its trends."], "members": [{"member": "e⁻ + SiMe4 → SiMe3⁺ + CH3 + 2 e⁻", "ωB97M-V": 10.07, "PBE0-D3(BJ)": 10.03, "r²SCAN-D4": 9.92, "B2GP-PLYP-D3(BJ)": 10.01, "CCSD(T)": 10.19}, {"member": "e⁻ + SiMe3F → SiMe2F⁺ + CH3 + 2 e⁻", "ωB97M-V": 10.72, "PBE0-D3(BJ)": 10.7, "r²SCAN-D4": 10.58, "B2GP-PLYP-D3(BJ)": 10.67, "CCSD(T)": 10.83}, {"member": "e⁻ + SiMe2F2 → SiMeF2⁺ + CH3 + 2 e⁻", "ωB97M-V": 11.78, "PBE0-D3(BJ)": 11.78, "r²SCAN-D4": 11.65, "B2GP-PLYP-D3(BJ)": 11.73, "CCSD(T)": 11.84}, {"member": "e⁻ + SiMeF3 → SiF3⁺ + CH3 + 2 e⁻", "ωB97M-V": 13.44, "PBE0-D3(BJ)": 13.46, "r²SCAN-D4": 13.3, "B2GP-PLYP-D3(BJ)": 13.38, "CCSD(T)": 13.45}], "agreement": {"margin": 0.05, "all methods": {"on_each_member's_sign": {"agree": 4, "disagree": 0}, "on_each_pair's_order": {"agree": 6, "disagree": 0}}, "PBE0-D3(BJ) against ωB97M-V": {"on_each_member's_sign": {"agree": 4, "disagree": 0}, "on_each_pair's_order": {"agree": 6, "disagree": 0}, "mean_difference": -0.01, "mean_absolute_difference_as_percent_of_the_mean_size": 0.2, "mean_absolute_difference_in_changes_between_members_as_percent_of_their_mean_size": 1.8}, "r²SCAN-D4 against ωB97M-V": {"on_each_member's_sign": {"agree": 4, "disagree": 0}, "on_each_pair's_order": {"agree": 6, "disagree": 0}, "mean_difference": -0.14, "mean_absolute_difference_as_percent_of_the_mean_size": 1.2, "mean_absolute_difference_in_changes_between_members_as_percent_of_their_mean_size": 0.5}, "B2GP-PLYP-D3(BJ) against ωB97M-V": {"on_each_member's_sign": {"agree": 4, "disagree": 0}, "on_each_pair's_order": {"agree": 6, "disagree": 0}, "mean_difference": -0.055, "mean_absolute_difference_as_percent_of_the_mean_size": 0.5, "mean_absolute_difference_in_changes_between_members_as_percent_of_their_mean_size": 0.4}, "CCSD(T) against ωB97M-V": {"on_each_member's_sign": {"agree": 4, "disagree": 0}, "on_each_pair's_order": {"agree": 6, "disagree": 0}, "mean_difference": 0.075, "mean_absolute_difference_as_percent_of_the_mean_size": 0.7, "mean_absolute_difference_in_changes_between_members_as_percent_of_their_mean_size": 3.4}}}, {"quantity": "the threshold at 0 K of dissociative attachment, with the electron on what remains, in eV", "methods_and_checks": ["A threshold is the least energy that an electron has to bring for the parts at rest, with no barrier or resonance calculated, and a negative one means that the step gives out energy. Single points in PySCF, in a triple-zeta basis with diffuse functions (quadruple zeta for CCSD(T)), on ωB97X-D3(BJ) structures, with a shared spin–orbit shift and, unless the value is vertical, zero-point energy. A member may never have been made. Each ion has the lowest form that any start reached. Other isomers weren't searched for, and may lie lower. Thresholds of attachment aren't checked against measurements."], "members": [{"member": "e⁻ + SiMe4 → SiMe3⁻ + CH3", "ωB97M-V": 3.1, "PBE0-D3(BJ)": 3.07, "r²SCAN-D4": 2.94, "B2GP-PLYP-D3(BJ)": 3.08, "CCSD(T)": 3.02}, {"member": "e⁻ + SiMe3F → SiMe2F⁻ + CH3", "ωB97M-V": 2.9, "PBE0-D3(BJ)": 2.89, "r²SCAN-D4": 2.79, "B2GP-PLYP-D3(BJ)": 2.9, "CCSD(T)": 2.87}, {"member": "e⁻ + SiMe2F2 → SiMeF2⁻ + CH3", "ωB97M-V": 2.54, "PBE0-D3(BJ)": 2.56, "r²SCAN-D4": 2.48, "B2GP-PLYP-D3(BJ)": 2.58, "CCSD(T)": 2.57}, {"member": "e⁻ + SiMeF3 → SiF3⁻ + CH3", "ωB97M-V": 1.89, "PBE0-D3(BJ)": 1.93, "r²SCAN-D4": 1.89, "B2GP-PLYP-D3(BJ)": 1.96, "CCSD(T)": 1.99}], "agreement": {"margin": 0.05, "all methods": {"on_each_member's_sign": {"agree": 4, "disagree": 0}, "on_each_pair's_order": {"agree": 6, "disagree": 0}}, "PBE0-D3(BJ) against ωB97M-V": {"on_each_member's_sign": {"agree": 4, "disagree": 0}, "on_each_pair's_order": {"agree": 6, "disagree": 0}, "mean_difference": 0.005, "mean_absolute_difference_as_percent_of_the_mean_size": 1.0, "mean_absolute_difference_in_changes_between_members_as_percent_of_their_mean_size": 6.0}, "r²SCAN-D4 against ωB97M-V": {"on_each_member's_sign": {"agree": 4, "disagree": 0}, "on_each_pair's_order": {"agree": 6, "disagree": 0}, "mean_difference": -0.0825, "mean_absolute_difference_as_percent_of_the_mean_size": 3.2, "mean_absolute_difference_in_changes_between_members_as_percent_of_their_mean_size": 13.3}, "B2GP-PLYP-D3(BJ) against ωB97M-V": {"on_each_member's_sign": {"agree": 4, "disagree": 0}, "on_each_pair's_order": {"agree": 6, "disagree": 0}, "mean_difference": 0.0225, "mean_absolute_difference_as_percent_of_the_mean_size": 1.2, "mean_absolute_difference_in_changes_between_members_as_percent_of_their_mean_size": 7.8}, "CCSD(T) against ωB97M-V": {"on_each_member's_sign": {"agree": 4, "disagree": 0}, "on_each_pair's_order": {"agree": 6, "disagree": 0}, "mean_difference": 0.005, "mean_absolute_difference_as_percent_of_the_mean_size": 2.3, "mean_absolute_difference_in_changes_between_members_as_percent_of_their_mean_size": 15.0}}}]}